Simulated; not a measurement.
{"formula": "Pb3(B3O7)(NO3)", "space_group": "Pnma", "property": "relaxed structure and ground state", "method": {"name": "HSEsol", "program": "dft", "in_general": "The crystal is relaxed with density functional theory in a plane-wave PAW code, using HSEsol, a hybrid of PBEsol with a quarter of exact exchange at short range, with spin. DFT starts from a learned potential's guess (PET-MAD or PET-OMat) where that lies near the starting structure, and from the starting structure too where the guess goes far. A few collinear magnetic orders are tried wherever a moment survives, and the relaxation keeps the starting symmetry unless such an order lowers it. All this is at 0 K, for perfectly ordered crystals, without zero-point energy, spin–orbit coupling, a Hubbard U or long-range dispersion forces. Here r²SCAN relaxes each crystal first and searches its magnetic orders. HSEsol then relaxes it again on a coarser k-mesh, and its energy is corrected to the usual mesh by the change that r²SCAN shows between the two. In HSE06, where we tested it, that leaves an error of about 2 meV per atom in an insulator, and up to 20 in a metal. Where both functionals give a crystal no moments and a gap of over 0.15 eV, and r²SCAN shows that the coarser mesh displaces its structure, that is corrected in the same way.", "caveats": ["Spin–orbit coupling, which is left out, may narrow this gap. In our tests on 186 insulators with lead, pooled over methods from PBE and r²SCAN to hybrids and G₀W₀, it took 0.3 eV off the gap in the median, and up to 1.4.", "HSEsol keeps HSE06's screening length, which HSE06's authors chose partly by its agreement with 13 solids' measured band gaps, and this crystal may have been among them."]}, "values": {"volume_Å3_per_atom": 13.32, "density_g_per_cm3": 6.07, "formation_energy_eV_per_atom": -1.685, "band_gap_eV": 4.49, "least_direct_gap_eV": 4.49, "magnetic_order": "none"}, "structure": {"cell": {"a": 10.32, "b": 7.947, "c": 11.045}, "sites": [["Pb", "4c", 0.2272, 0.25, 0.0385], ["Pb", "8d", 0.0791, 0.5218, 0.7691], ["B", "4c", 0.1584, 0.25, 0.3041], ["B", "8d", 0.1238, 0.0983, 0.4971], ["N", "4c", 0.3877, 0.25, 0.5861], ["O", "4c", 0.0518, 0.25, 0.2166], ["O", "4c", 0.1059, 0.25, 0.5566], ["O", "4c", 0.2811, 0.25, 0.2376], ["O", "4c", 0.3768, 0.25, 0.6973], ["O", "8d", 0.1047, 0.6148, 0.0304], ["O", "8d", 0.1207, 0.5451, 0.5634], ["O", "8d", 0.1514, 0.096, 0.3767]], "relaxed_in": "HSEsol", "starting_structure": "a measured one from the Crystallography Open Database", "before_relaxation": {"space_group": "Pnma", "cell": {"a": 10.348, "b": 7.891, "c": 11.212}, "sites": [["Pb", "4c", 0.2237, 0.25, 0.0362], ["Pb", "8d", 0.0867, 0.5191, 0.7647], ["B", "4c", 0.1539, 0.25, 0.3043], ["B", "8d", 0.1232, 0.0974, 0.4963], ["N", "4c", 0.3838, 0.25, 0.5942], ["O", "4c", 0.0437, 0.25, 0.2223], ["O", "4c", 0.1002, 0.25, 0.5538], ["O", "4c", 0.2734, 0.25, 0.2332], ["O", "4c", 0.3616, 0.25, 0.7012], ["O", "8d", 0.1024, 0.6151, 0.0377], ["O", "8d", 0.1209, 0.5484, 0.561], ["O", "8d", 0.1527, 0.0952, 0.3767]]}}, "measured": ["Measured at an unlisted temperature: a = 10.348 Å, b = 7.891 Å and c = 11.212 Å (Song et al., Inorganic Chemistry, 2013; COD 4335616). The relaxed volume is 1.1% smaller. In the measured cell, the relaxed fractional coordinates put every atom within 0.17 Å of its measured place."], "notes_on_the_results": {"notes": ["Relaxed Pb₃(B₃O₇)(NO₃): space group Pnma, 68 atoms in the primitive cell, 13.32 Å³ per atom, 6.07 g/cm³", "Neighbours: Pb1 has 4 O (1 at 2.27, 2 at 2.28 and 1 at 2.67 Å) [PbO₄, all to one side, with angles of 57, 73, 91 and 112°; 2 more O at 3.16 Å]. Pb2 has 8 O (3 at 2.27 to 2.34 and 5 at 2.93 to 3.11 Å) [1 more O at 3.20 Å]. B1 has 4 O (2 at 1.46 and 2 at 1.47 Å). B2 has 3 O (1 at 1.35, 1 at 1.36 and 1 at 1.39 Å). N has 3 O (1 at 1.23 and 2 at 1.24 Å). O1 has 1 B at 1.46 Å and 3 Pb (2 at 2.27 and 1 at 2.67 Å). O2 has 2 B at 1.39 Å (121° apart). O3 has 1 B at 1.46 Å and 3 Pb (1 at 2.27 and 2 at 2.34 Å). O4 has 1 N at 1.23 Å. O5 has 1 N at 1.24 Å and 1 Pb at 2.99 Å (N–O–Pb 134°). O6 has 1 B at 1.35 Å and 2 Pb at 2.28 and 2.32 Å. O7 has 2 B at 1.36 and 1.47 Å (122° apart) and 1 Pb at 2.93 Å. The shortest Pb–B distance is 3.02 Å, Pb–N 3.34 Å and Pb–Pb 3.63 Å.", "Formation energy: −1.685 eV per atom, from fcc Pb (space group Fm-3m), α-rhombohedral B (space group R-3m), N₂ molecules and O₂ molecules.", "Magnetism: no moments.", "r²SCAN had relaxed the crystal to 13.62 Å³ per atom.", "Band gap (HSEsol): 4.49 eV, direct, at Γ. The nitrate ion also absorbs light near 4.1 eV, by an excitation within the ion, which a band gap leaves out (in water at 303 nm: Holliman et al., 2017, Sci. Rep. 7, 11105). Spin–orbit coupling, which is left out, may narrow this gap. In our tests on 186 insulators with lead, pooled over methods from PBE and r²SCAN to hybrids and G₀W₀, it took 0.3 eV off the gap in the median, and up to 1.4. On this structure r²SCAN's gap is 3.61 eV, from Γ to the zone-boundary point k = (0.5, 0, 0.5), and its least direct gap is 3.66 eV. Here k is in the reciprocal axes of the conventional cell."]}, "run_times": {"this_calculation": ["The learned potential PET-MAD, first guess at the structure, which DFT may not use (68 atoms): 22 s on 4 vCPUs (Intel Xeon).", "r²SCAN single point, 2 runs (68 atoms): 34 s (54 k-points) and 53 s (12 k-points, spin-polarised) on 16 vCPUs (Intel Xeon).", "r²SCAN single point (68 atoms, 4 k-points): 14 s on 4 vCPUs (AMD EPYC).", "r²SCAN relaxation, 2 runs (68 atoms): 22 s (54 k-points, 2 steps) and 40 s (12 k-points, 9 steps) on 16 vCPUs (AMD EPYC).", "HSEsol relaxation (68 atoms, 4 k-points, 9 steps): 11 min on 32 vCPUs (AMD EPYC).", "r²SCAN single point with band energies, 2 runs (68 atoms, 12 k-points): 26 s (bands at 18 k-points) and 48 s (bands at 48 k-points) on 16 vCPUs.", "HSEsol single point with band energies (68 atoms, 8 k-points, bands at 1 k-point): 3.7 min on 32 vCPUs (AMD EPYC).", "Together these used 8.7 vCPU-hours."]}}